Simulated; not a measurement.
{"formula": "V3Te4", "space_group": "C2/m", "property": "dilute substitutional solute", "of": {"solute": "Fe"}, "method": {"name": "r²SCAN supercell, relaxed in a fixed cell and corrected for its strain", "program": "dft", "known_error": "In pure non-magnetic metals, plain r²SCAN missed 22 measured heats of solution by 0.13 eV on average and up to 0.5, 32 changes of volume by 0.6 Å³ and up to 3.8, with transition metals' the worst, and 18 bindings with a vacancy by 0.07 eV and up to 0.2, and all three heats at saturation were 0.3 to 0.7 eV too high; no compound was checked; no magnet was checked in this functional."}, "notes": ["One atom of Fe took the place of one of V or Te in a ferromagnetic supercell of 56 atoms that repeats every 10.6 Å, and the atoms were relaxed in the fixed cell. Each of four unlike sites was calculated.", "An element's sites are numbered in the order in which the structure lists them.", "The values leave out spin–orbit coupling.", "The remaining notes are on the crystal's structure and ground state.", "r²SCAN can give a metal moments that are too large, or that the real one lacks, and can choose the wrong order.", "r²SCAN's large moments on V made several metals' volumes over 5% too large in our tests."], "caution": "The crystal's structure or ground state is in some doubt; see the notes after the results.", "values": {"replaces": "V", "site": ["V", "4i", 0.2571, 0, 0.2873], "heat_of_solution_from_its_element_eV": 0.43, "chemical_potential_of_the_replaced_atom_for_that_heat_from_its_element_eV": -0.92, "heat_of_solution_at_saturation_eV": 0.43, "change_of_volume_Å3_per_solute_atom": -1.2, "solute_moment_μB": 3.2}, "structure": {"cell": {"a": 14.035, "b": 3.998, "c": 6.931, "beta": 118.02}, "sites": [["V", "2a", 0, 0, 0], ["V", "4i", 0.2571, 0, 0.2873], ["Te", "4i", 0.1134, 0, 0.4518], ["Te", "4i", 0.3647, 0, 0.0253]], "relaxed_in": "r²SCAN", "starting_structure": "a measured one from the Crystallography Open Database"}, "ground_state": {"method": "r²SCAN", "program": "dft", "energy_above_hull_meV_per_atom": 0, "magnetic_order": "ferromagnetic", "kind_of_order_is_decided_in_this_method": false}, "notes_on_the_results": {"notes": ["Its heat of solution on V2 is 0.43 eV, counted from ferromagnetic bcc Fe (space group Im-3m). That is for the growth of the host that favours the solute most, with a chemical potential, counted from the element at 0 K, of −0.92 eV for V, in equilibrium with solid VTe₂ (structure by analogy). The heat would be 0.47 eV on V1, 2.79 eV on Te1 and 3.00 eV on Te2, in the growth that favours each. None of the compounds of Fe that were calculated would form first in that growth, so the heat at saturation is the same. The higher the heat at saturation, the less dissolves. r²SCAN puts the magnetic metal Fe too low in energy beside many of its compounds, so a heat that is counted from it may be some tenths of an eV too high, above all where the solute loses its moment.", "With the Fe on V2, relaxing moves the nearest atoms: 6 Te by between 0.10 Å inwards and 0.07 Å outwards; 1 V by 0.11 Å inwards. The Fe ends 0.11 Å off the site, and as nearest neighbours has 6 Te at 2.69 to 2.85 Å and 1 V at 3.03 Å. By the cell's stress and the host's bulk modulus, each atom of Fe would shrink the crystal by 1.2 Å³, or 5% of a mean atom's volume. The Fe has a moment of 3.24 μB, along the host's. It changes the crystal's net moment by +1.00 μB.", "On V1 the Fe would change the volume by −0.3 Å³, has a moment of 3.30 μB along the host's, and has 6 Te at 2.75 to 2.84 Å and 2 V at 3.15 Å. On Te1 it would change the volume by −11.1 Å³, ends 0.55 Å off the site, has a moment of 3.07 μB against the host's, and has 3 V at 2.47 to 2.63 Å and 1 Te at 2.84 Å. On Te2 it would change the volume by −5.7 Å³, ends 0.78 Å off the site, has a moment of 3.20 μB against the host's, and has 3 V at 2.56 to 2.77 Å and 2 Te at 3.02 Å.", "No site between the atoms was calculated. Each cell was relaxed again after the Fe had been pushed 0.3 Å off its place, so that no symmetry could hold it. That gained no more than 0.02 eV. A lower form may still have been missed. Zero-point motion and the entropy of vibrations are left out.", "The remaining notes are on the crystal's structure and ground state.", "Its volume ends 10% larger and its cell's b ends 8% longer than in the measured structure from which it began, which is beyond the usual error.", "Learned potentials relaxed some other structures of this formula and put them higher, and DFT didn't calculate them, so one may still be lower.", "The magnetic order is undecided, since the lowest states are too close to rank with confidence."]}, "run_times": {"this_property": ["Choice of a supercell: 3 s on 16 vCPUs (AMD EPYC).", "r²SCAN single point (7 atoms, 1,080 k-points, spin-polarised): 72 s on 16 vCPUs (AMD EPYC).", "r²SCAN single point, 16 runs (spin-polarised): from 39 s (56 atoms, 18 k-points) to 11 min (56 atoms, 135 k-points) on 16 vCPUs, summing to 69 min.", "r²SCAN relaxation in a fixed cell, 14 runs (56 atoms, 18 k-points, spin-polarised): from 74 s (5 steps) to 7.8 min (7 steps) on 16 vCPUs, summing to 59 min.", "Together these used 34 vCPU-hours.", "Its runs, timed or not, include those on the perfect crystal, but not any shared ones behind its elements' energies and its competing phases."]}}